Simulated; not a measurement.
{"formula": "Ca3Pd7B2", "space_group": "R-3m", "property": "relaxed structure and formation energy", "method": {"name": "r²SCAN", "program": "dft", "known_error": "On alloys and other crystals with few anions or none in our tests, it missed measured formation enthalpies by 0.05 eV per atom and volumes by 1.5% on average. Its competing phases and elements may have used any of our builds. Put on one zero, their energies agreed within 0.13 meV per atom in nine of ten, but about one magnetic run in fifty ended in another state."}, "notes": ["A learned potential took the relaxation's first steps, and DFT finished it. No distortion of lower symmetry was looked for, except any that an order of spins or orbitals brings, so the crystal may be unstable against one.", "The hull is built from a list of measured and predicted phases of these elements, in the same method. Most of those were relaxed by a learned potential and then loosely by DFT, which in a few left the potential's cell as it was.", "In our tests the cohesive energies of 22 transition metals missed by 0.4 eV per atom on average, and a compound carries its elements' errors in proportion.", "The states at the Fermi level are averaged over about 0.1 eV.", "A label such as Ca1 counts that element's sites, in the structure's order.", "The formation energy is relative to fcc Ca, fcc Pd (ferromagnetic in r²SCAN, unlike the real metal; the moments lower that metal by about 10 meV per Pd atom) and α-rhombohedral B.", "Our list of phases has no other structure of this formula, so none was compared."], "structure": {"cell": {"a": 5.502, "c": 22.732}, "sites": [["Ca", "3a", 0, 0, 0], ["Ca", "6c", 0, 0, 0.1447], ["Pd", "3b", 0, 0, 0.5], ["Pd", "18h", 0.166, 0.834, 0.3977], ["B", "6c", 0, 0, 0.3321]], "relaxed_in": "r²SCAN", "before_relaxation": {"source": "a calculated one, made by putting other elements into a structure from the Materials Project or the Crystallography Open Database and relaxing it with the learned potential PET-OMat", "space_group": "R-3m", "cell": {"a": 5.55, "c": 22.899}, "sites": [["Ca", "3a", 0, 0, 0], ["Ca", "6c", 0, 0, 0.1441], ["Pd", "3b", 0, 0, 0.5], ["Pd", "18h", 0.166, 0.834, 0.3975], ["B", "6c", 0, 0, 0.3322]]}}, "values": {"formation_energy_eV_per_atom": -0.655, "energy_above_hull_meV_per_atom": 22, "cohesive_energy_eV_per_atom": 4.6, "band_gap_eV": 0.0, "states_at_fermi_level_per_eV_per_atom": 0.19, "unenhanced_sommerfeld_coefficient_mJ_per_K2_per_mol_of_atoms": 0.45, "density_g_per_cm3": 7.41, "volume_Å3_per_atom": 16.56, "magnetic_order": "none", "dimensions_of_bonding": 3, "is_polar": false, "nearest_neighbours_Å": {"Pd–B": 2.15, "Pd–Pd": 2.74, "Ca–Pd": 3.12}, "neighbours": {"Ca1": "12 Pd at 3.12 Å, 6 B at 3.18 Å and 2 Ca at 3.29 Å", "Ca2": "12 Pd (3 at 3.22, 3 at 3.24 and 6 at 3.30 Å) and 4 Ca (1 at 3.29 and 3 at 3.33 Å)", "Pd1": "6 Pd at 2.81 Å and 6 Ca at 3.22 Å [icosahedron]", "Pd2": "2 B at 2.15 and 2.17 Å (95° apart), 6 Pd at 2.74 to 2.93 Å and 5 Ca (2 at 3.12, 1 at 3.24 and 2 at 3.30 Å)", "B": "6 Pd (3 at 2.15 and 3 at 2.17 Å) and 3 Ca at 3.18 Å"}, "lowest_mixture_of_other_formulas": [{"formula": "Ca2Pd6B", "space_group": "Fm-3m", "share_of_atoms": 0.536, "formation_energy_eV_per_atom": -0.699, "structure_is_from": "Alexandria"}, {"formula": "CaPd2", "space_group": "Fd-3m", "share_of_atoms": 0.339, "formation_energy_eV_per_atom": -0.716, "structure_is_from": "the Materials Project"}, {"formula": "CaB6", "space_group": "Pm-3m", "share_of_atoms": 0.125, "formation_energy_eV_per_atom": -0.477, "structure_is_from": "the Materials Project"}], "energy_above_that_mixture_meV_per_atom": 22}, "notes_on_the_results": {"notes": ["The relaxed crystal is itself among the listed phases, one built by analogy with a form of Ca₃Ni₇B₂.", "No lower state came from starting with parallel spins.", "It has no gap, as the valence and conduction bands overlap, by at least 0.63 eV."]}, "run_times": {"relaxation_and_ground_state": ["r²SCAN single point, 5 runs (12 atoms): from 5 s (49 k-points, spin-polarised) to 20 s (196 k-points, spin-polarised, light settings) on 4 vCPUs (Intel Xeon), summing to 66 s.", "r²SCAN relaxation (12 atoms, 196 k-points, 5 steps): 13 s on 4 vCPUs (Intel Xeon 6975P-C).", "r²SCAN single point with band energies, 2 runs (12 atoms, 245 k-points): 17 s (bands at 15 k-points) and 21 s (bands at 150 k-points) on 4 vCPUs.", "r²SCAN single point with band energies (12 atoms, 245 k-points, bands at 524 k-points): 3 s on one H100 GPU.", "Together these used 7.8 vCPU-minutes and 3 s of an H100."]}}